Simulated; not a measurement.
{"formula": "CuPO3F·2H2O", "space_group": "P2_1/c", "property": "relaxed structure and formation energy", "method": {"name": "r²SCAN+rVV10", "program": "dft", "known_error": "On layered crystals in our tests, it missed measured formation enthalpies by 0.08 eV per atom and volumes by 1.9% on average. Its competing phases and elements may have used any of our builds. Put on one zero, their energies agreed within 0.13 meV per atom in nine of ten, but about one magnetic run in fifty ended in another state."}, "notes": ["The hull is built from a list of measured and predicted phases of these elements, in the same method. Most of those were relaxed by a learned potential and then loosely by DFT, which in a few left the potential's cell as it was.", "In our tests the cohesive energies of 22 transition metals missed by 0.4 eV per atom on average, and a compound carries its elements' errors in proportion.", "The formation energy leaves out zero-point energy, which matters with so much hydrogen.", "A label such as H1 counts that element's sites, in the structure's order.", "Our list of phases has no other structure of this formula, so none was compared.", "Without a U, the gap in r²SCAN+rVV10 of a compound with moments on an open d shell can be several times too narrow.", "r²SCAN+rVV10 can choose the wrong magnetic order, or give one to a crystal that really has none."], "structure": {"cell": {"a": 7.516, "b": 7.676, "c": 9.07, "beta": 113.58}, "sites": [["Cu", "4e", 0.1152, 0.1861, 0.0526], ["H", "4e", 0.3088, 0.7381, 0.0249], ["H", "4e", 0.4108, -0.0093, 0.1146], ["H", "4e", 0.4423, 0.1705, 0.04], ["H", "4e", 0.497, 0.719, 0.1849], ["P", "4e", 0.0466, 0.5053, 0.817], ["O", "4e", 0.0779, 0.52, 0.6614], ["O", "4e", 0.0802, 0.6774, 0.9066], ["O", "4e", 0.1593, 0.1451, 0.4175], ["O", "4e", 0.3909, 0.1197, 0.1155], ["O", "4e", 0.4396, 0.7136, 0.5854], ["F", "4e", 0.1763, 0.5322, 0.2365]], "relaxed_in": "r²SCAN+rVV10", "before_relaxation": {"source": "a measured one from the Crystallography Open Database", "space_group": "P2_1/c", "cell": {"a": 7.614, "b": 7.81, "c": 9.21, "beta": 112.94}, "sites": [["Cu", "4e", 0.1015, 0.1879, 0.046], ["H", "4e", 0.342, 0.74, 0.0345], ["H", "4e", 0.4035, 0.0043, 0.1027], ["H", "4e", 0.4298, 0.1604, 0.041], ["H", "4e", 0.4972, 0.7232, 0.1736], ["P", "4e", 0.0381, 0.5004, 0.8136], ["O", "4e", 0.0633, 0.5115, 0.657], ["O", "4e", 0.0778, 0.6689, 0.9008], ["O", "4e", 0.1455, 0.1475, 0.41], ["O", "4e", 0.3768, 0.1202, 0.1105], ["O", "4e", 0.4377, 0.7174, 0.5817], ["F", "4e", 0.1806, 0.5325, 0.2332]]}}, "values": {"formation_energy_eV_per_atom": -1.553, "energy_above_hull_meV_per_atom": 0, "cohesive_energy_eV_per_atom": 4.23, "band_gap_eV": 1.76, "gap_is_direct": true, "least_direct_gap_eV": 1.76, "density_g_per_cm3": 2.74, "volume_Å3_per_atom": 9.99, "magnetic_order": "antiferromagnetic", "kind_of_order_is_decided_in_this_method": true, "net_moment_μB_per_formula_unit": 0.0, "dimensions_of_bonding": 2, "is_polar": false, "nearest_neighbours_Å": {"H–O": 0.98, "P–O": 1.5, "P–F": 1.57, "Cu–O": 1.9}, "neighbours": {"Cu": "5 O (4 at 1.90 to 1.98 and 1 at 2.29 Å)", "H1, H2 and H3": "1 O at 0.99 to 1.00 Å, facing 1 O at 1.62 to 1.73 Å (O–H···O 167 to 173°)", "H4": "1 O at 0.98 Å, facing 1 O at 1.83 Å (O–H···O 173°)", "P": "3 O (1 at 1.50 and 2 at 1.52 Å) and 1 F at 1.57 Å", "O1": "1 P at 1.52 Å and 2 Cu at 1.94 and 2.29 Å", "O2 and O3": "1 P at 1.50 to 1.52 Å and 1 Cu at 1.90 to 1.96 Å (P–O–Cu 126 to 135°)", "O4": "2 H at 0.99 and 1.00 Å (106° apart) and 1 Cu at 1.98 Å", "O5": "2 H at 0.98 and 0.99 Å (107° apart)", "F": "1 P at 1.57 Å"}, "shortest_distances_of_other_pairs_Å": {"Cu–Cu": 3.28}, "lowest_mixture_of_other_formulas": [{"formula": "(H3O)F", "space_group": "Pnma", "share_of_atoms": 0.417, "formation_energy_eV_per_atom": -1.363, "structure_is_from": "the Materials Project"}, {"formula": "Cu3(PO4)2", "space_group": "P-1", "share_of_atoms": 0.271, "formation_energy_eV_per_atom": -1.706, "structure_is_from": "the Materials Project"}, {"formula": "(H3PO4)2·H2O", "space_group": "P2_1/c", "share_of_atoms": 0.198, "formation_energy_eV_per_atom": -1.559, "structure_is_from": "the Materials Project"}, {"formula": "Cu2P2O7", "space_group": "C2/c", "share_of_atoms": 0.115, "formation_energy_eV_per_atom": -1.849, "structure_is_from": "the Materials Project"}], "energy_above_that_mixture_meV_per_atom": -2}, "measured": ["Measured at 293 K: a = 7.614 Å, b = 7.810 Å, c = 9.210 Å and β = 112.94° (Zeibig et al., Zeitschrift für anorganische und allgemeine Chemie, 1991; COD 1545243). The relaxed volume is 4.9% smaller. In the measured cell, the relaxed fractional coordinates put every atom but H within 0.13 Å of its measured place, and every H within 0.24 Å. A measured place of H is often rough, above all where it was found with X-rays, which hardly see H and put it too near the atom that it is bonded to.", "Measured: volume 10.51 Å³/atom (293 K, diffraction)."], "notes_on_the_results": {"notes": ["DFT reaches this structure both by itself and after a learned potential has taken the relaxation's first steps. No distortion of lower symmetry was looked for, except any that an order of spins or orbitals brings, so the crystal may be unstable against one.", "Through its 5 O, Cu shares an edge with 1 Cu, and corners with 4 P. Through its 3 O and 1 F, P shares corners with 4 Cu.", "The strongest bonds, judged by their lengths, form layers and separate H₂O groups, and the shortest contact between those is H–O at 1.62 Å. Between atoms other than H it is O–O at 2.61 Å.", "The formation energy is relative to fcc Cu, H₂ molecules, black P (measured enthalpies usually start from red P or else from white P, which lies higher), O₂ molecules and F₂ molecules.", "The relaxed crystal is itself among the listed phases, one from the Materials Project, and the Materials Project or the COD lists a sample in its space group.", "The band gap is direct, at the zone-boundary point k = (0.5, 0.5, 0). The conduction bands are as low at a point near k = (0.4, 0.5, 0.29), to within 0.01 eV. Here k is in the reciprocal axes of the conventional cell."]}, "run_times": {"relaxation_and_ground_state": ["The learned potential PET-MAD, first guess at the structure, which DFT may not use (48 atoms): 12 s on 4 vCPUs (Intel Xeon).", "r²SCAN+rVV10 single point, 20 runs: from 11 s (48 atoms, 3×3×3 k-mesh, light settings) to 27 s (96 atoms, 12 k-points, spin-polarised, light settings) on 16 vCPUs (AMD EPYC), summing to 6.3 min.", "r²SCAN+rVV10 relaxation, 5 runs (48 atoms, spin-polarised): from 28 s (16 k-points, 8 steps) to 2.8 min (100 k-points, 5 steps) on 16 vCPUs (AMD EPYC), summing to 6.9 min.", "r²SCAN+rVV10 single point with band energies, 3 runs (48 atoms, 100 k-points, spin-polarised): from 90 s (bands at 27 k-points) to 2.2 min (bands at 77 k-points) on 16 vCPUs (AMD EPYC), summing to 5.6 min.", "Together these used 5.0 vCPU-hours."]}}